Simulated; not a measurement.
{"material": "amorphous SiO₂/largely crystalline HfO₂ with an oxide layer of 50% B and 50% Sc", "family": "dipole layers between amorphous silica and largely crystalline hafnia", "design": {"dopant": "B", "codopant": "Sc", "share": 50}, "added_cations_1e14_per_cm2": {"B": 3.63, "Sc": 3.63}, "method": "Learned potentials made this structure. NEP89 quenched the two films, and PET-MAD relaxed them, and then, with every mass set to 25 u, melted the middle of the stack at 5000 K, held it at 3200 K for 4.5 ps, cooled it to 1400 K in 9 ps and then to 100 K, and relaxed it. r²SCAN at 500 eV (PAW, Γ point, dipole correction) then relaxed it for up to 12 steps, towards 0.12 eV/Å. Atoms tagged 0 stayed where the potentials put them, and those tagged 2 moved as one body. The undoped stacks' and crystalline oxides' values were calculated beforehand in the DFT code, with the same PAW files. A threshold shift is the vacuum step of a blank, which is the same stack with a layer of HfO₂, less this stack's.", "check_against_measurements": "This method missed its check: for six elements, differences between mean shifts were 0.32 V off, where 0.25 was allowed and predicting no change gives 0.44. That supports a large change's direction, and not its size. The other quantities are unchecked. No measured shift was compared for B. Measured with Sc alone, in other stacks: −0.05 V for a whole film of its oxide, with fixed charge taken out (Adachi et al., ECS Transactions 11(4), 157, 2007).", "limits": "There is no silicon channel, gate metal or fixed charge, and the layer was put at the interface by hand. The potentials have no explicit long-range electrostatics. PET-MAD's energies favour large dipoles more than r²SCAN's do, so it probably exaggerates differences between layers. The slab's free faces can set its gap. The melt's height is fixed by an assumed volume for each oxide, which the added thickness mostly repeats.", "note": "This is one small glass. Its step scatters from glass to glass by 0.6 to 1.2 V, depending on the layer, so only the mean of many is a prediction. A state's shares are as the DFT code divides it among the atoms, and another division would give other shares.", "zero_of_the_shifts": "The blank only adds HfO₂ to HfO₂, which should shift nothing, yet its vacuum step lies 0.26 ± 0.05 V from that of the stack with no layer, for an unknown cause. So the zero of these shifts is unsure by about that much, and those from the blank were mostly more negative than the measured ones. This layer's mean shift is negative from the blank and positive from the stack with no layer, so the calculation doesn't show which way it moves a threshold.", "threshold_shift_of_all_cells_V": {"mean": -0.208, "standard_error": 0.075, "cells": 126, "mean_from_the_stack_with_no_layer": 0.061}, "r2SCAN": {"vacuum_step_hafnia_less_silica_eV": -2.195, "slab_gap_eV": 3.981, "highest_filled_state_shares": {"Si": 0.03, "O": 0.96, "Hf": 0.0, "Sc": 0.0, "B": 0.0}, "lowest_empty_state_shares": {"Si": 0.0, "O": 0.4, "Hf": 0.6, "Sc": 0.0, "B": 0.0}, "threshold_shift_V": 0.113, "largest_force_left_eV_per_angstrom": 0.106, "dopants": {"B": {"effective_coordination_number": 2.95, "oxygen_bond_angstrom": 1.371, "share_of_its_oxygens_on_Si": 0.08, "share_of_its_oxygens_on_Hf": 0.75}, "Sc": {"effective_coordination_number": 4.87, "oxygen_bond_angstrom": 2.062, "share_of_its_oxygens_on_Si": 0.26, "share_of_its_oxygens_on_Hf": 0.74}}, "Si_O_Si_bridges": 46, "oxygens_on_one_Si": 5, "O_O_bonds": 0}, "structure_from_the_learned_potentials": {"cell_angstrom": [10.5, 10.5, 29.0], "elements": "Si Si Si O O Si O Si O O O O O Si O Si O Si O O O Si O O Si O O O O O Si Si Si O Si Si O Si O O O O Si O Si O O O O O Si Si O O O Si Si O O O Si O O Si O O O O O O O O Hf O O O Hf O O O O O O O O O O O Hf Hf O O O O Hf O Hf Hf Hf Hf Hf O O O O Hf O Hf O Hf Hf O O O O Hf O O Hf O Hf Hf Hf O O Hf Hf O Hf Hf O O O O Hf O O O O O O O O O Sc O O O Sc O O O Sc O O B B O B O B Sc O O", "tags": "10000010011110101010001000001111110011000001101000111111111011110110100012221221221222211111122111212121121212221121112221122111221221211122122111111111111111111111", "positions_angstrom": [[4.391, 6.024, 12.158], [4.351, 6.326, 9.021], [2.448, 8.462, 8.172], [2.838, 4.144, 6.332], [7.627, 9.33, 5.474], [5.653, 1.527, 7.922], [5.226, 0.674, 9.204], [7.677, 0.293, 6.169], [6.146, 0.677, 6.602], [2.237, 6.025, 17.647], [8.16, 7.825, 12.665], [4.048, 6.204, 10.588], [3.974, 7.477, 12.823], [7.079, 5.138, 6.274], [8.522, 10.351, 12.222], [1.261, 4.443, 6.582], [2.182, 3.669, 10.554], [0.442, 7.311, 6.523], [4.559, 9.164, 10.85], [1.574, 8.473, 6.789], [0.241, 3.421, 5.781], [9.214, 2.897, 6.097], [8.895, 5.476, 12.209], [8.537, 1.519, 5.438], [8.112, 7.9, 6.104], [5.745, 7.101, 8.863], [7.882, 7.853, 7.725], [10.353, 6.924, 7.974], [10.078, 4.101, 10.541], [9.741, 2.332, 12.229], [0.398, 7.267, 9.513], [8.648, 1.355, 11.558], [8.702, 6.913, 11.453], [1.257, 6.039, 10.081], [7.291, 6.694, 8.714], [4.309, 4.074, 7.011], [6.046, 9.099, 13.009], [7.657, 9.345, 13.202], [3.362, 9.729, 8.52], [4.557, 2.524, 7.323], [8.149, 4.062, 5.713], [8.451, 0.153, 7.586], [8.473, 1.536, 8.455], [9.906, 7.675, 10.712], [4.039, 10.334, 9.855], [7.405, 5.312, 7.866], [1.392, 8.519, 9.39], [3.285, 7.091, 8.086], [7.002, 2.208, 8.525], [9.685, 7.836, 5.67], [4.536, 8.951, 12.473], [9.873, 4.007, 12.265], [7.756, 6.559, 10.214], [3.447, 4.789, 12.689], [6.484, 3.363, 14.181], [6.374, 2.016, 13.21], [3.477, 1.143, 12.383], [8.935, 1.196, 9.969], [5.596, 1.616, 16.1], [4.376, 4.826, 8.445], [2.273, 3.796, 12.174], [5.924, 5.689, 12.493], [10.148, 2.826, 18.028], [0.962, 4.47, 9.807], [0.984, 4.418, 8.202], [3.184, 0.844, 10.806], [3.574, 10.155, 13.087], [9.368, 2.627, 7.695], [4.873, 1.881, 12.668], [7.318, 6.586, 5.54], [1.026, 5.926, 5.944], [5.529, 4.662, 6.085], [9.054, 1.064, 18.186], [3.76, 6.417, 21.74], [6.248, 1.17, 23.499], [3.761, 9.916, 21.741], [6.432, 2.971, 19.446], [6.29, 6.417, 21.542], [1.043, 6.413, 21.563], [5.251, 10.132, 17.627], [6.247, 4.668, 23.496], [3.448, 1.163, 23.559], [8.757, 4.859, 16.048], [8.688, 8.164, 23.562], [1.002, 4.663, 23.519], [6.248, 8.173, 23.492], [9.017, 2.91, 21.747], [9.152, 4.045, 13.921], [6.322, 10.0, 19.354], [1.177, 9.947, 19.394], [5.111, 4.728, 19.925], [4.959, 2.993, 18.062], [8.709, 0.965, 16.19], [6.29, 9.924, 21.538], [2.299, 6.414, 23.142], [10.451, 10.091, 17.823], [1.217, 6.268, 19.398], [9.049, 4.509, 18.03], [10.135, 1.161, 22.042], [3.966, 1.16, 17.676], [7.54, 9.915, 23.127], [10.423, 1.134, 19.924], [1.044, 9.915, 21.561], [2.374, 4.638, 19.798], [10.39, 4.6, 19.814], [2.299, 2.912, 23.142], [2.358, 3.113, 17.736], [10.132, 4.661, 22.045], [5.095, 1.136, 19.805], [7.54, 6.414, 23.129], [2.299, 9.914, 23.143], [9.017, 9.912, 21.745], [5.339, 8.198, 19.857], [2.928, 1.501, 15.797], [6.292, 2.913, 21.539], [1.21, 2.895, 19.4], [7.933, 7.623, 19.222], [2.423, 0.975, 19.126], [7.54, 2.911, 23.128], [3.448, 8.164, 23.558], [4.879, 4.666, 22.023], [5.913, 3.586, 16.17], [6.295, 6.421, 19.466], [1.044, 2.908, 21.56], [3.763, 2.915, 21.743], [6.951, 0.099, 16.0], [2.525, 7.883, 16.83], [7.63, 4.805, 19.437], [4.878, 8.168, 22.021], [4.88, 1.166, 22.022], [2.12, 8.21, 18.901], [1.003, 8.165, 23.519], [8.686, 4.661, 23.56], [1.01, 0.233, 15.149], [10.133, 8.164, 22.044], [0.894, 4.397, 12.75], [7.617, 1.279, 19.603], [7.713, 9.927, 17.867], [1.004, 1.166, 23.519], [8.69, 1.16, 23.561], [7.476, 3.127, 17.617], [9.018, 6.413, 21.75], [3.446, 4.665, 23.557], [4.025, 4.24, 16.035], [2.246, 3.403, 15.727], [2.694, 9.984, 16.78], [5.4, 5.984, 17.644], [8.122, 9.225, 14.805], [10.094, 9.583, 15.801], [6.161, 5.76, 15.446], [7.25, 2.155, 11.857], [2.422, 2.298, 12.864], [7.293, 5.273, 13.776], [6.87, 0.718, 14.021], [10.209, 8.132, 19.907], [9.262, 7.465, 19.112], [9.686, 4.308, 15.165], [0.861, 8.055, 15.899], [5.257, 6.401, 16.274], [9.852, 6.518, 18.288], [2.148, 0.36, 15.823], [3.684, 4.642, 18.235], [0.455, 4.096, 15.549], [4.298, 7.305, 15.988]]}, "structure_after_r2SCAN": {"cell_angstrom": [10.5, 10.5, 29.0], "elements": "Si Si Si O O Si O Si O O O O O Si O Si O Si O O O Si O O Si O O O O O Si Si Si O Si Si O Si O O O O Si O Si O O O O O Si Si O O O Si Si O O O Si O O Si O O O O O O O O Hf O O O Hf O O O O O O O O O O O Hf Hf O O O O Hf O Hf Hf Hf Hf Hf O O O O Hf O Hf O Hf Hf O O O O Hf O O Hf O Hf Hf Hf O O Hf Hf O Hf Hf O O O O Hf O O O O O O O O O Sc O O O Sc O O O Sc O O B B O B O B Sc O O", "tags": "10000010011110101010001000001111110011000001101000111111111011110110100012221221221222211111122111212121121212221121112221122111221221211122122111111111111111111111", "positions_angstrom": [[4.329, 6.091, 12.115], [4.351, 6.326, 9.021], [2.448, 8.462, 8.172], [2.838, 4.144, 6.332], [7.627, 9.33, 5.474], [5.653, 1.527, 7.922], [5.184, 0.731, 9.228], [7.677, 0.293, 6.169], [6.146, 0.677, 6.602], [1.938, 6.14, 17.404], [8.123, 7.781, 12.614], [3.946, 6.244, 10.558], [3.882, 7.53, 12.779], [7.079, 5.138, 6.274], [8.432, 10.34, 12.156], [1.261, 4.443, 6.582], [2.159, 3.7, 10.582], [0.442, 7.311, 6.523], [4.553, 9.214, 10.832], [1.574, 8.473, 6.789], [0.241, 3.421, 5.781], [9.214, 2.897, 6.097], [8.989, 5.488, 12.228], [8.537, 1.519, 5.438], [8.112, 7.9, 6.104], [5.745, 7.101, 8.863], [7.882, 7.853, 7.725], [10.353, 6.924, 7.974], [10.081, 4.032, 10.572], [9.829, 2.23, 12.221], [0.377, 7.286, 9.507], [8.682, 1.344, 11.524], [8.73, 6.876, 11.422], [1.158, 6.03, 10.127], [7.291, 6.694, 8.714], [4.309, 4.074, 7.011], [5.998, 9.057, 12.984], [7.603, 9.281, 13.082], [3.362, 9.729, 8.52], [4.557, 2.524, 7.323], [8.149, 4.062, 5.713], [8.451, 0.153, 7.586], [8.473, 1.536, 8.455], [9.867, 7.734, 10.68], [3.998, 10.364, 9.837], [7.405, 5.312, 7.866], [1.408, 8.505, 9.403], [3.285, 7.091, 8.086], [7.002, 2.208, 8.525], [9.685, 7.836, 5.67], [4.485, 8.986, 12.441], [9.869, 3.922, 12.274], [7.795, 6.475, 10.192], [3.412, 4.856, 12.684], [6.252, 3.438, 13.952], [6.294, 2.103, 12.981], [3.456, 1.164, 12.273], [8.97, 1.171, 9.945], [5.264, 1.65, 15.886], [4.376, 4.826, 8.445], [2.281, 3.815, 12.19], [5.882, 5.792, 12.357], [9.676, 2.885, 17.858], [0.933, 4.463, 9.805], [0.984, 4.418, 8.202], [3.02, 0.793, 10.75], [3.601, 10.235, 13.076], [9.368, 2.627, 7.695], [4.883, 1.905, 12.234], [7.318, 6.586, 5.54], [1.026, 5.926, 5.944], [5.529, 4.662, 6.085], [8.773, 1.036, 17.96], [3.441, 6.482, 21.451], [5.928, 1.235, 23.21], [3.441, 9.981, 21.452], [6.111, 3.113, 19.117], [5.97, 6.482, 21.253], [0.723, 6.478, 21.274], [4.968, 10.118, 17.356], [5.927, 4.733, 23.207], [3.129, 1.228, 23.271], [8.327, 5.162, 15.631], [8.368, 8.23, 23.273], [0.683, 4.728, 23.23], [5.928, 8.238, 23.203], [8.698, 2.975, 21.459], [9.015, 3.889, 13.821], [6.019, 10.032, 19.075], [0.934, 10.037, 19.125], [4.796, 4.792, 19.647], [4.567, 3.058, 17.801], [8.334, 1.164, 16.03], [5.97, 9.989, 21.249], [1.98, 6.479, 22.854], [10.19, 10.098, 17.561], [0.883, 6.359, 19.117], [8.721, 4.626, 17.644], [9.815, 1.226, 21.753], [3.722, 1.168, 17.448], [7.221, 9.98, 22.838], [10.118, 1.164, 19.661], [0.725, 9.98, 21.273], [2.037, 4.732, 19.562], [10.054, 4.715, 19.508], [1.98, 2.977, 22.853], [1.877, 3.299, 17.465], [9.812, 4.726, 21.756], [4.764, 1.153, 19.504], [7.221, 6.479, 22.84], [1.98, 9.979, 22.854], [8.697, 9.978, 21.457], [5.01, 8.255, 19.585], [2.594, 1.622, 15.658], [5.972, 2.978, 21.251], [0.829, 2.997, 19.119], [7.605, 7.692, 18.959], [2.105, 1.106, 18.852], [7.22, 2.976, 22.84], [3.128, 8.229, 23.27], [4.559, 4.731, 21.734], [5.472, 3.661, 15.862], [5.982, 6.481, 19.182], [0.725, 2.973, 21.271], [3.443, 2.98, 21.455], [6.675, 0.177, 15.768], [2.3, 7.968, 16.606], [7.347, 4.896, 19.158], [4.558, 8.233, 21.732], [4.56, 1.231, 21.733], [1.85, 8.292, 18.683], [0.684, 8.23, 23.231], [8.367, 4.726, 23.271], [0.727, 0.333, 14.932], [9.814, 8.229, 21.756], [0.885, 4.283, 12.89], [7.261, 1.416, 19.246], [7.447, 9.939, 17.636], [0.684, 1.231, 23.23], [8.37, 1.226, 23.272], [7.026, 3.46, 17.23], [8.698, 6.478, 21.461], [3.127, 4.73, 23.268], [3.577, 4.312, 15.762], [1.817, 3.496, 15.457], [2.385, 10.07, 16.58], [5.048, 6.033, 17.389], [7.992, 9.287, 14.688], [9.914, 9.553, 15.576], [5.787, 5.787, 15.188], [7.35, 2.267, 11.771], [2.487, 2.329, 12.874], [7.2, 5.317, 13.683], [6.664, 0.823, 13.855], [9.887, 8.188, 19.625], [8.936, 7.541, 18.821], [9.356, 4.436, 15.028], [0.682, 8.077, 15.597], [4.951, 6.473, 16.027], [9.518, 6.624, 17.965], [1.845, 0.471, 15.634], [3.305, 4.709, 17.978], [-0.018, 4.3, 15.74], [4.055, 7.444, 15.752]]}, "run_times": ["melt and quench of 2 cells with the learned potential PET-MAD, 64 runs (164 atoms): 2,344 to 6,112 s each on 4 vCPUs (AMD EPYC, Intel Xeon).", "r²SCAN relaxation, 128 runs (164 atoms): 100 to 1,274 s each on 16 vCPUs (AMD EPYC, Intel Xeon).", "HSE06 single point, 4 runs (164 atoms): 484 to 896 s each on 16 vCPUs (AMD EPYC, Intel Xeon)."]}